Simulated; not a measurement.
{"formula": "Y3Ge4", "space_group": "Cmcm", "property": "vacancy", "of": {"defect": "Y vacancy", "charge": 0}, "method": {"name": "r²SCAN supercell, relaxed in a fixed cell", "program": "dft", "known_error": "In 25 pure metals the vacancy's energy was 0.3 eV from the measured one on average and up to 1.1 eV off; no alloy or metallic compound was checked, and of magnetic compounds only two oxides, whose O vacancies were 0.3 and 0.9 eV too high."}, "notes": ["An element's sites are numbered in the order in which the structure lists them."], "values": {"formation_energy_with_its_atom_put_in_its_element_eV": null, "element_as": null, "change_of_net_moment_muB": null}, "structure": {"cell": {"a": 4.075, "b": 10.672, "c": 14.267}, "sites": [["Y", "4c", 0, 0.0461, 0.25], ["Y", "8f", 0, 0.3309, 0.0965], ["Ge", "4a", 0, 0, 0], ["Ge", "4c", 0, 0.7731, 0.25], ["Ge", "8f", 0, 0.3797, 0.6091]], "relaxed_in": "r²SCAN", "starting_structure": "a calculated one from the Materials Project"}, "ground_state": {"method": "r²SCAN", "program": "dft", "energy_above_hull_meV_per_atom": 0, "magnetic_order": "none"}, "notes_on_the_results": {"notes": ["Its energy isn't settled. It moves atoms over 5.0 Å away by up to 0.6 Å, so the whole supercell is changing its structure. In a supercell of 70 atoms that repeats every 10.7 Å, the calculation gave 3.68 eV for the vacancy on Y1, against hcp Y (space group P6_3/mmc, ferromagnetic in r²SCAN, unlike the real metal; the moments lower it by about 40 meV per atom). The vacancy is set against the supercell relaxed without it, which lies 0.14 eV under the undistorted crystal. A lone vacancy's energy in this crystal may be very different, so nothing here counts as a value. A learned potential (PET-OMat) gave DFT its first guess."]}, "run_times": {"this_property": ["The learned potential PET-OMat, relaxations of a supercell with a vacancy (69 atoms, 2 defect positions): 63 s on 16 vCPUs (AMD EPYC).", "r²SCAN relaxation in a fixed cell, 6 runs (18 k-points): from 5.7 min (70 atoms, 5 steps) to 20 min (69 atoms, 16 steps) on 16 vCPUs (AMD EPYC), summing to 76 min.", "r²SCAN single point, 5 runs: from 46 s (14 atoms, 480 k-points) to 12 min (69 atoms, 96 k-points) on 16 vCPUs, summing to 21 min.", "r²SCAN single point (14 atoms, 90 k-points): 13 s on 4 vCPUs (AMD EPYC).", "Together these used 26 vCPU-hours.", "Its runs, timed or not, include those on the perfect crystal, but not any shared ones behind its element's energy."]}}